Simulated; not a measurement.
{"formula": "LaAlSn2", "space_group": "P4/mmm", "property": "relaxed structure and formation energy", "method": {"name": "r²SCAN", "program": "dft", "known_error": "On alloys and other crystals with few anions or none in our tests, it missed measured formation enthalpies by 0.05 eV per atom and volumes by 1.5% on average. Its competing phases and elements may have used any of our builds. Put on one zero, their energies agreed within 0.13 meV per atom in nine of ten, but about one magnetic run in fifty ended in another state."}, "notes": ["A learned potential took the relaxation's first steps, and DFT finished it. No distortion of lower symmetry was looked for, except any that an order of spins or orbitals brings, so the crystal may be unstable against one.", "The values with spin–orbit coupling rest on a further run, with no atom moved. All the others leave it out.", "The hull is built from a list of measured and predicted phases of these elements, in the same method. Most of those were relaxed by a learned potential and then loosely by DFT, which in a few left the potential's cell as it was.", "The states at the Fermi level are averaged over about 0.1 eV.", "The formation energy is relative to double hcp La, fcc Al and grey Sn.", "r²SCAN puts grey tin, the reference for Sn, about 0.1 eV per atom too far below white tin, the metal (against the real difference in Mehl et al., arXiv:2010.07168). So a metal's formation energy can be about 0.1 eV too high for each Sn atom, as our fit to measured intermetallics also finds, with a wide scatter. That changes its energy above the hull only where elemental Sn is a competing phase."], "structure": {"cell": {"a": 4.687, "c": 4.7}, "sites": [["La", "1a", 0, 0, 0], ["Al", "1c", 0.5, 0.5, 0], ["Sn", "2e", 0, 0.5, 0.5]], "relaxed_in": "r²SCAN", "before_relaxation": {"source": "a calculated one from the Alexandria database", "space_group": "P4/mmm", "cell": {"a": 4.662, "c": 4.77}, "sites": [["La", "1a", 0, 0, 0], ["Al", "1c", 0.5, 0.5, 0], ["Sn", "2e", 0, 0.5, 0.5]]}}, "values": {"formation_energy_eV_per_atom": -0.469, "energy_above_hull_meV_per_atom": 77, "cohesive_energy_eV_per_atom": 3.98, "band_gap_eV": 0.0, "states_at_fermi_level_per_eV_per_atom": 0.43, "unenhanced_sommerfeld_coefficient_mJ_per_K2_per_mol_of_atoms": 1.02, "density_g_per_cm3": 6.49, "volume_Å3_per_atom": 25.82, "magnetic_order": "none", "formation_energy_with_spin_orbit_eV_per_atom": -0.47, "band_gap_with_spin_orbit_eV": 0.0, "states_at_fermi_level_with_spin_orbit_per_eV_per_atom": 0.42, "dimensions_of_bonding": 3, "is_polar": false, "nearest_neighbours_Å": {"La–Al": 3.31, "Sn–Sn": 3.31}, "neighbours": {"La": "4 Al at 3.31 Å and 8 Sn at 3.32 Å [cuboctahedron]", "Al": "4 La at 3.31 Å and 8 Sn at 3.32 Å [cuboctahedron]", "Sn": "4 Sn at 3.31 Å, 4 La at 3.32 Å and 4 Al at 3.32 Å"}, "lowest_mixture_of_other_formulas": [{"formula": "La2Sn5", "space_group": "Cmmm", "share_of_atoms": 0.583, "formation_energy_eV_per_atom": -0.641, "structure_is_from": "the Materials Project"}, {"formula": "LaAlSn", "space_group": "I4_1md", "share_of_atoms": 0.25, "formation_energy_eV_per_atom": -0.687, "structure_is_by_analogy": true}, {"formula": "Al", "share_of_atoms": 0.167}], "energy_above_that_mixture_meV_per_atom": 77}, "notes_on_the_results": {"notes": ["Another structure of this formula, one built by analogy with a form of LaAlSi₂, in space group P-3m1, lies 38 meV per atom above the crystal.", "No lower state came from starting with parallel or opposed spins."]}, "run_times": {"relaxation_and_ground_state": ["The learned potential PET-MAD, first guess at the structure, which DFT may not use (4 atoms): 10 s on 4 vCPUs (Intel Xeon).", "r²SCAN single point, 12 runs: from 5 s (4 atoms, 392 k-points, light settings) to 16 s (8 atoms, 192 k-points, spin-polarised, light settings) on 4 vCPUs (AMD EPYC), summing to 1.7 min.", "r²SCAN relaxation (4 atoms, 360 k-points, 5 steps): 9 s on 4 vCPUs (AMD EPYC).", "r²SCAN relaxation (4 atoms, 2,016 k-points, 5 steps): 10 s on 16 vCPUs (AMD EPYC).", "r²SCAN single point with band energies (4 atoms, 432 k-points, bands at 209 k-points): 13 s on 4 vCPUs (AMD EPYC).", "r²SCAN single point with density of states (4 atoms, 1,296 k-points): 14 s on 4 vCPUs (AMD EPYC).", "r²SCAN+SOC single point with density of states (4 atoms, 1,296 k-points): 13 s on 16 vCPUs (AMD EPYC).", "Together these used 16 vCPU-minutes."]}}